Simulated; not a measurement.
{"formula": "BaPtGa", "space_group": "P2_13", "property": "surface energy and work function", "of": {"face": "(1 1 0)", "termination": "Ba, with BaPtGa at 0.93 Å beneath it as cut"}, "method": {"name": "r²SCAN on a slab", "program": "dft", "known_error": "In our r²SCAN tests, work functions were 0.2 eV too low on average and up to 0.7 (37 faces of 16 crystals), and five elements' mean surface energies within 21% of measurement; compounds' are untested."}, "notes": ["The surface stress is rough: in our test on one face of a metal, it went from 0.8 to 1.9 N/m with the mesh and the thickness.", "The cut breaks 15.0 Ba–Ga (3.63 to 3.71 Å), 6.0 Ba–Pt (3.41 Å) and 3.0 Pt–Ga (2.48 Å) bonds per nm², for the two new faces together.", "The slab is bare and stoichiometric. A learned potential (PET-OMat) chose its cut and starting positions, from which r²SCAN relaxed it. A reconstruction may have been missed, and no other thickness was tried.", "The values leave out spin–orbit coupling."], "values": {"surface_energy_J_per_m2": 0.68, "work_function_eV": 2.16, "tensile_surface_stress_averaged_over_directions_N_per_m": 0.1, "outer_atoms_move_out_from_slab_middle_A": {"Ba": -0.15}}, "structure": {"cell": {"a": 6.873}, "sites": [["Ba", "4a", 0.0954, 0.0954, 0.0954], ["Pt", "4a", 0.8338, 0.8338, 0.8338], ["Ga", "4a", 0.4006, 0.4006, 0.4006]], "relaxed_in": "r²SCAN", "starting_structure": "a calculated one, made by putting other elements into a structure from the Materials Project or the Crystallography Open Database and relaxing it with the learned potential PET-OMat", "slab": {"atoms": 36, "thickness_A": 14.6, "surface_cell": {"a": 6.87, "b": 9.72, "gamma": 90.0}}}, "ground_state": {"method": "r²SCAN", "program": "dft", "energy_above_hull_meV_per_atom": 0, "magnetic_order": "none"}, "run_times": {"this_property": ["The learned potential PET-OMat, first guess at the structure, which DFT may not use (12 atoms): 8 s on 4 vCPUs (AMD EPYC).", "The learned potential PET-OMat, screening and relaxations of candidate slabs, 3 runs (at most 112 atoms): from 63 s (1 face) to 2.3 min (9 faces) on 16 vCPUs, summing to 4.6 min.", "r²SCAN relaxation in a fixed cell, 5 runs (cell with vacuum): from 23 s (36 atoms, 16 k-points, 5 steps) to 1.8 min (36 atoms, 24 k-points, 6 steps) on 16 vCPUs (AMD EPYC), summing to 4.7 min.", "r²SCAN single point, 6 runs: from 25 s (12 atoms, 640 k-points) to 2.2 min (24 atoms, 64 k-points, cell with vacuum) on 16 vCPUs, summing to 6.3 min.", "r²SCAN single point (12 atoms, 672 k-points): 3.0 min on 4 vCPUs (Intel Xeon 6975P-C).", "r²SCAN single point (12 atoms, 612 k-points): 5 s on one H100 GPU.", "Together these used 4.4 vCPU-hours and 5 s of an H100.", "These runs were for 5 cuts of its faces together."]}}